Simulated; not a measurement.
{"series": "Core levels of the products of the adsorption of the compounds MH4 on Mo(110), with half a layer of O in threefold hollows (2×1)", "what_changes": "the central atom M", "about": "These values are gathered from the members' own records, and the series may have further members that aren't given here. A pair of members is compared in the methods that have both. The methods disagree on it if two put it in opposite orders, each by more than any stated margin, and it's otherwise too close to tell if one is within that margin. Signs are counted likewise. A percentage is null where the mean size is within the margin. Agreement between methods doesn't show that they're right.", "quantities": [{"quantity": "shift of the named atom's line from the free molecule's, in eV", "methods_and_checks": ["Plane-wave PAW DFT in VASP 6.6.1, as the difference of total energies with and without a core hole, corrected on a surface for the hole's periodic images. Each functional takes the same structure, which r²SCAN+rVV10 in our DFT code relaxed, mostly from a learned potential's proposal. Each element's binding energies are tied to one measured line, so the functionals' agreement on their size shows little, and it's their changes between members that test them. The runs have a frozen core, and on our test molecules r²SCAN's 2p shifts of Al, Si, P and S were on average 6 to 7% larger than all-electron PySCF's, by up to 0.6 eV, and some metals' were off by as large a share or more. A small shift whose initial- and final-state parts nearly cancel can be off by a larger one. A member with unlike atoms of an element gives the sort that its note names. Unless the quantity names an element, that atom can be of another element from one member to the next, as the one that binds comes first. Outside metals each face has its own zero, its vacuum level, so a change of binding energy between faces includes that of their potentials, and spectra wouldn't show it as it stands. Members can differ in their site and coverage, and their own records have the known errors."], "members": [{"member": "SiH4", "note": "2p3/2 of Si in SiH3, bonded to 3 H, and to O of the surface; counted from free SiH4's Si bonded to 4 H; its sort is unchecked against measurements", "r²SCAN": -0.65, "RPBE": -0.85, "PBEsol": -0.73}, {"member": "GeH4", "note": "3d5/2 of Ge in GeH3, bonded to 3 H, and to 3 Mo of the surface; counted from free GeH4's Ge bonded to 4 H; its sort is unchecked against measurements", "r²SCAN": -2.59, "RPBE": -2.66, "PBEsol": -2.46}], "agreement": {"margin": 0.1, "all methods": {"on_each_member's_sign": {"agree": 2, "disagree": 0}, "on_each_pair's_order": {"agree": 1, "disagree": 0}}, "RPBE against r²SCAN": {"on_each_member's_sign": {"agree": 2, "disagree": 0}, "on_each_pair's_order": {"agree": 1, "disagree": 0}, "mean_difference": -0.135, "mean_absolute_difference_as_percent_of_the_mean_size": 8.3, "mean_absolute_difference_in_changes_between_members_as_percent_of_their_mean_size": 6.7}, "PBEsol against r²SCAN": {"on_each_member's_sign": {"agree": 2, "disagree": 0}, "on_each_pair's_order": {"agree": 1, "disagree": 0}, "mean_difference": 0.025, "mean_absolute_difference_as_percent_of_the_mean_size": 6.5, "mean_absolute_difference_in_changes_between_members_as_percent_of_their_mean_size": 10.8}}}, {"quantity": "shift from the substrate's own line, of a surface atom that the species has changed, in eV", "methods_and_checks": ["Plane-wave PAW DFT in VASP 6.6.1, as the difference of total energies with and without a core hole, corrected on a surface for the hole's periodic images. Each functional takes the same structure, which r²SCAN+rVV10 in our DFT code relaxed, mostly from a learned potential's proposal. Each element's binding energies are tied to one measured line, so the functionals' agreement on their size shows little, and it's their changes between members that test them. The runs have a frozen core, and on our test molecules r²SCAN's 2p shifts of Al, Si, P and S were on average 6 to 7% larger than all-electron PySCF's, by up to 0.6 eV, and some metals' were off by as large a share or more. A small shift whose initial- and final-state parts nearly cancel can be off by a larger one. A member with unlike atoms of an element gives the sort that its note names. Unless the quantity names an element, that atom can be of another element from one member to the next, as the one that binds comes first. Outside metals each face has its own zero, its vacuum level, so a change of binding energy between faces includes that of their potentials, and spectra wouldn't show it as it stands. Members can differ in their site and coverage, and their own records have the known errors."], "members": [{"member": "SiH4", "note": "3d5/2 of surface Mo bonded to H, 2 O and 10 Mo; its sort is unchecked against measurements", "r²SCAN": 0.28, "RPBE": 0.24, "PBEsol": 0.23}, {"member": "GeH4", "note": "3d5/2 of surface Mo bonded to H, O and 10 Mo, and to Ge of the species; its sort is unchecked against measurements", "r²SCAN": 0.14, "RPBE": 0.1, "PBEsol": 0.09}], "agreement": {"margin": 0.1, "all methods": {"on_each_member's_sign": {"agree": 1, "disagree": 0, "too_close_to_tell": 1}, "on_each_pair's_order": {"agree": 1, "disagree": 0}}, "RPBE against r²SCAN": {"on_each_member's_sign": {"agree": 1, "disagree": 0, "too_close_to_tell": 1}, "on_each_pair's_order": {"agree": 1, "disagree": 0}, "mean_difference": -0.04, "mean_absolute_difference_as_percent_of_the_mean_size": 19.0, "mean_absolute_difference_in_changes_between_members_as_percent_of_their_mean_size": 0.0}, "PBEsol against r²SCAN": {"on_each_member's_sign": {"agree": 1, "disagree": 0, "too_close_to_tell": 1}, "on_each_pair's_order": {"agree": 1, "disagree": 0}, "mean_difference": -0.05, "mean_absolute_difference_as_percent_of_the_mean_size": 23.8, "mean_absolute_difference_in_changes_between_members_as_percent_of_their_mean_size": 0.0}}}]}